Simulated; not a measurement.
{"formula": "DyNi2Ge2", "space_group": "I4/mmm", "property": "Bader charges", "method": {"name": "r²SCAN, with Bader's analysis of the density", "program": "our DFT code", "known_error": "In our tests on ten compounds of lanthanides with 4f in the core, our DFT code's charge on the lanthanide was 0.03 to 0.08 e higher than VASP's, and no other element's differed by more."}, "notes": ["A Bader charge is not an oxidation state: in a salt it's usually smaller, and in an alloy it also counts how the atoms share the space.", "Our own script averages the atoms' charges, and gives any maximum of the density on a bond between two like atoms of a non-metal or metalloid to those atoms.", "Electrons between the atoms, as in an electride, count as an atom's unless the density has a maximum there.", "The remaining notes are on the crystal's structure and ground state.", "Dy is calculated as trivalent, with its 4f electrons held in the core, so their moment and levels are left out. Its PAW file is pslibrary's, regenerated with an added f projector that was set by agreement with VASP."], "values": {"mean_charges_e": {"Dy": 1.65, "Ni": -0.35, "Ge": -0.47}, "mean_basin_volumes_Å3": {"Dy": 16.2, "Ni": 13.7, "Ge": 17.7}}, "structure": {"cell": {"a": 4.035, "c": 9.709}, "sites": [["Dy", "2a", 0, 0, 0], ["Ni", "4d", 0, 0.5, 0.25], ["Ge", "4e", 0, 0, 0.3707]], "relaxed_in": "r²SCAN", "starting_structure": "a calculated one from the Materials Project"}, "ground_state": {"method": "r²SCAN", "program": "our DFT code", "energy_above_hull_meV_per_atom": 0, "magnetic_order_without_4f_moments": "none"}, "repeats": [{"of": "Bader's analysis", "report": ["The program critic2 divided VASP's r²SCAN density of our DFT code's structure among the atoms by Bader's method.", "Bader charges, in e, as each element's mean: Dy +1.60, Ni −0.35 and Ge −0.45.", "The f projector that our DFT code uses for Dy was set by agreement with VASP, so the two codes aren't wholly independent here."]}], "run_times": {"this_property": ["Our DFT code, r²SCAN single point with Bader charges (5 atoms, 1,125 k-points): 18 s on 4 vCPUs (AMD EPYC)."]}}